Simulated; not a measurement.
{"material": "amorphous Ga₂O₃", "defect": "Ge in place of Ga", "method": "These results are calculated by density functional theory, in the hybrid HSE06 unless a key names another functional. The film is modelled by 6 periodic cells, with no surface, which were chosen from 8 for a low energy and a wide gap. First the learned potential PET-MAD-S 1.6 quenched them from the melt at about 50 K/ps, with springs to keep hot anions from pairing. r²SCAN then aged each by keeping whichever of over 100 local disturbances lowered it, and r²SCAN+rVV10 relaxed it to zero stress. Plain r²SCAN then relaxed its atoms once more. Each site is a random Ga atom of a cell. The film only relaxes about the defect, and isn't melted or annealed with it, so an impurity that was there during growth may be bonded otherwise. Our plane-wave PAW DFT code relaxed each charge at fixed volume and spin, first in r²SCAN (500 eV) from distorted starts and from the neighbouring charges' structures, and then in HSE06 (450 eV) from the best of those, at the k-point (¼, ¼, ¼), with Γ too for the band edges. Spin–orbit coupling and zero-point motion are left out. Charged cells have Kumagai and Oba's correction, and vertical levels that of Gake et al., both in our own code, with the film's dielectric constants from perturbation theory in r²SCAN, at Γ in one to three of its cells.", "known_error": "In our tests, mostly on vacancies, H and main-group guests in oxides and nitrides, a site's thermodynamic level in HSE06 moved by 0.05 eV in VASP at the same structures (root mean square), by 0.2 in a cell four times as large, and by 0.2 with 60% more starts, which moved a mean of six sites by 0.1. Most hardly moved, and a few by 1 eV or more. Those starts moved HSE06's vertical levels by 0.4 eV, and formation energies in both HSE06 and r²SCAN by 0.2, apart from two sites in Si₃N₄. Where we compared them, HSE06's gaps of such cells lay from about 1.5 eV under measured ones (SiO₂ and AlN) to about 1 over (Nb₂O₅), so whether a level near an edge is in a real film's gap isn't settled.", "check_against_measurements": "In HSE06, eleven vertical levels in amorphous oxides were 0.9 eV from measured absorption, photoemission and detrapping energies (root mean square), which misses our bar of 0.6, though an absorption also has the attraction that these leave out. The error in a change was 1.2 eV, against 2.1 for predicting none. HSE06's thermodynamic levels in two silicate glasses failed against redox potentials in melts: under 80% of pairs were in order, and changes were worse than predicting none. A melt compensates each charge and these cells don't, and the errors follow the defect's charge, by about 1 eV for each unit.", "definitions": "A level is the Fermi level at which two relaxed charges are equal in energy, whatever barrier lies between them. A vertical level keeps the atoms of its first charge, and has no attraction between electron and hole. Each method's edges are its own highest filled and lowest empty levels of the same cell with nothing added. They can be tail states, and they and the film's own traps can lie on the miscoordinated atoms that a fast quench leaves. U is the level at which a charge gains an electron less that at which it loses one. It is given only at sites where every carrier is on or beside the defect, and the spin on the Ge changes in both steps with no bond between anions made or broken, so its mean needn't be the difference of the mean levels. A carrier counts as spread if under about half of it lies in a sphere of 15 atoms' volume. So small a cell can't hold a shallow, hydrogen-like state. A state with no unpaired electron is spin-restricted. Each method has its own state of each charge, which is the lowest that it found, except that one with a spread carrier has to be 0.7 eV lower to count, and one with a carrier trapped elsewhere 0.5 eV. Charges that weren't tried can be lower, as the film itself can trap further carriers. A bond is any contact within 0.45 Å of the covalent radii's sum that no third atom bridges at over 80°. Formation energies have the Fermi level at the method's own valence edge, and exchange atoms with Ge and α-Ga. They leave out what the glass itself gained, where undoing the defect shows a gain. If the Ge held all the change, its formal valence would be the charge plus 3. An atom's spin or share is that in its Voronoi cell.", "charges_tried": ["+1", "0", "−1"], "site": "2 of 6", "place_angstrom": [7.86, 4.56, 4.27], "bonds_of_the_Ga_that_was_there_in_r2scan": "O at 1.79, O at 1.84, O at 1.85, O at 1.89 Å", "the_host_cells_atoms_by_number_of_bonds_in_r2scan": {"Ga": {"4": 19, "5": 19, "6": 4}, "O": {"2": 2, "3": 53, "4": 8}}, "structure_before_relaxing_made_from_the_r2scan_host": {"lattice_angstrom": [[10.772, 0.074, 0.26], [0.074, 10.744, 0.221], [0.26, 0.223, 10.659]], "positions_angstrom": {"Ga1": [8.66, 9.15, 8.93], "Ga2": [5.09, 0.14, 0.2], "Ga3": [2.61, 4.61, 4.23], "Ga4": [6.27, 3.37, 10.54], "Ga5": [1.39, 2.46, 10.1], "Ga6": [2.58, 6.67, 6.36], "Ga7": [7.23, 2.0, 4.93], "Ga8": [5.84, 1.56, 8.2], "Ga9": [10.03, 5.46, 1.34], "Ga10": [8.7, 2.37, 1.81], "Ga11": [0.92, 3.1, 2.36], "Ga12": [4.63, 1.23, 5.63], "Ga13": [4.9, 5.85, 9.79], "Ga14": [5.24, 5.26, 2.27], "Ga15": [0.95, 8.96, 5.02], "Ga16": [7.4, 4.46, 7.57], "Ga17": [3.65, 9.39, 5.98], "Ga18": [5.76, 6.94, 7.0], "Ga19": [5.61, 9.08, 8.8], "Ga20": [10.11, 10.98, 7.26], "Ga21": [9.74, 5.95, 9.29], "Ga22": [10.93, 10.79, 10.36], "Ga23": [0.41, 8.39, 1.91], "Ga24": [4.31, 2.28, 2.69], "Ga25": [1.49, 1.57, 4.85], "Ga26": [3.27, 7.55, 3.47], "Ga27": [2.95, 7.79, 0.25], "Ga28": [2.09, 5.26, 9.38], "Ga29": [6.81, 7.63, 3.38], "Ga30": [5.12, 10.07, 3.13], "Ga31": [4.14, 4.08, 7.22], "Ga32": [7.16, 9.95, 5.97], "Ga33": [2.99, 10.2, 9.19], "Ga34": [10.86, 6.23, 4.3], "Ga35": [8.72, 1.88, 9.46], "Ga36": [8.7, 7.21, 5.88], "Ga37": [10.79, 3.38, 7.6], "Ga38": [0.92, 8.17, 8.23], "Ga39": [8.25, 9.91, 1.34], "Ga40": [9.87, 0.3, 3.76], "Ga41": [7.17, 7.0, 0.48], "O42": [4.91, 7.31, 8.68], "O43": [9.12, 5.75, 4.71], "O44": [6.49, 4.9, 9.56], "O45": [9.9, 7.72, 8.8], "O46": [0.0, 9.32, 3.41], "O47": [5.4, 2.18, 4.23], "O48": [10.19, 9.26, 0.9], "O49": [7.25, 8.33, 9.73], "O50": [1.88, 8.6, 6.65], "O51": [7.67, 6.41, 7.15], "O52": [7.63, 8.35, 4.84], "O53": [10.49, 6.78, 2.52], "O54": [9.76, 1.83, 7.86], "O55": [1.87, 6.68, 4.57], "O56": [4.22, 7.48, 5.95], "O57": [7.63, 2.39, 0.34], "O58": [6.4, 0.94, 6.41], "O59": [3.78, 5.7, 3.22], "O60": [2.92, 0.62, 5.48], "O61": [0.81, 2.96, 5.79], "O62": [2.79, 2.83, 3.59], "O63": [4.08, 10.0, 7.77], "O64": [4.41, 2.29, 7.21], "O65": [3.24, 6.23, 10.67], "O66": [2.99, 4.82, 6.01], "O67": [8.68, 9.83, 7.24], "O68": [0.93, 4.59, 3.46], "O69": [6.25, 10.74, 9.34], "O70": [5.49, 6.38, 0.83], "O71": [2.75, 9.14, 4.31], "O72": [7.65, 3.6, 5.84], "O73": [6.44, 10.37, 1.71], "O74": [6.34, 8.75, 7.12], "O75": [7.81, 8.09, 1.88], "O76": [0.24, 10.02, 8.37], "O77": [5.3, 10.18, 4.97], "O78": [8.8, 10.69, 10.13], "O79": [8.27, 0.46, 4.75], "O80": [1.9, 0.68, 9.81], "O81": [10.39, 1.86, 10.51], "O82": [0.31, 10.75, 5.48], "O83": [5.05, 8.21, 3.03], "O84": [5.1, 2.04, 10.06], "O85": [1.62, 6.39, 7.92], "O86": [5.66, 5.04, 6.9], "O87": [9.98, 3.72, 1.88], "O88": [4.32, 9.54, 10.5], "O89": [10.46, 7.62, 5.7], "O90": [0.43, 1.56, 3.26], "O91": [6.69, 5.75, 3.37], "O92": [9.4, 4.57, 8.15], "O93": [3.77, 4.57, 8.93], "O94": [4.09, 0.6, 1.95], "O95": [7.28, 2.7, 8.48], "O96": [0.46, 5.71, 10.17], "O97": [2.0, 8.68, 9.66], "O98": [8.96, 0.56, 2.13], "O99": [8.76, 5.98, 10.94], "O100": [7.85, 2.97, 3.35], "O101": [5.19, 3.55, 1.62], "O102": [2.24, 8.05, 1.91], "O103": [1.3, 3.58, 8.66], "O104": [1.89, 3.05, 0.83], "Ge105": [7.86, 4.56, 4.27]}}, "gap_in_hse06_ev": 3.72, "gap_in_r2scan_ev": 2.51, "levels": [{"charges": "+1/0", "above_valence_edge_in_hse06_ev": 3.88, "below_conduction_edge_in_hse06_ev": -0.16, "above_valence_edge_in_r2scan_ev": 2.88, "notes_on_hse06": ["Here it lies above the conduction edge, so charge 0 is at best metastable."]}, {"charges": "0/−1", "above_valence_edge_in_hse06_ev": 3.03, "below_conduction_edge_in_hse06_ev": 0.69, "above_valence_edge_in_r2scan_ev": 2.11}, {"charges": "+1/−1", "above_valence_edge_in_hse06_ev": 3.45, "below_conduction_edge_in_hse06_ev": 0.27, "above_valence_edge_in_r2scan_ev": 2.5}], "vertical_levels": [{"from_charge": "0", "to_charge": "+1", "above_valence_edge_in_hse06_ev": 1.82, "below_conduction_edge_in_hse06_ev": 1.9}, {"from_charge": "−1", "to_charge": "0", "above_valence_edge_in_hse06_ev": 1.47, "below_conduction_edge_in_hse06_ev": 2.25}], "u_by_charge_in_hse06_ev": {"0": -0.85}, "states_in_hse06": [{"charge": "+1", "unpaired_electrons": 0, "lowest_of_the_charges_tried_at_fermi_levels": "below 3.45 eV", "formation_energy_in_r2scan_ev": -0.63, "correction_included_in_hse06_ev": 0.18, "bonds_of_the_added_Ge": "O at 1.73, O at 1.76, O at 1.76, O at 1.81 Å", "unpaired_electrons_tried_in_either_method": [0], "starts": {"HSE06": 1, "r²SCAN": 8}, "largest_force_ev_per_angstrom": 0.042}, {"charge": "0", "unpaired_electrons": 1, "carriers": "on or beside the defect", "formation_energy_in_r2scan_ev": 2.25, "bonds_of_the_added_Ge": "O at 1.79, O at 1.84, O at 1.87, O at 2.02 Å", "atoms_with_most_spin": [{"atom": "Ge105", "spin": 0.43}, {"atom": "O91", "spin": 0.16, "from_the_added_atom_angstrom": 2.0, "bonds": "Ga at 1.87, Ga at 1.87, Ge at 2.02 Å"}, {"atom": "O72", "spin": 0.14, "from_the_added_atom_angstrom": 1.9, "bonds": "Ge at 1.87, Ga at 1.89, Ga at 1.98 Å"}], "unpaired_electrons_tried_in_either_method": [1], "starts": {"HSE06": 1, "r²SCAN": 14}, "largest_force_ev_per_angstrom": 0.013, "relaxed_positions_of_atoms_that_moved_over_0.15_angstrom": {"O72": [7.77, 3.53, 5.96], "O91": [6.83, 5.85, 3.05], "O100": [7.89, 3.1, 3.48], "Ge105": [7.6, 4.63, 4.46]}}, {"charge": "−1", "unpaired_electrons": 0, "carriers": "on or beside the defect", "lowest_of_the_charges_tried_at_fermi_levels": "above 3.45 eV", "formation_energy_in_r2scan_ev": 4.36, "correction_included_in_hse06_ev": 0.07, "bonds_of_the_added_Ge": "O at 1.91, O at 1.93, O at 2.04, O at 2.19 Å", "other_minima": [{"uncorrected_energy_over_this_in_hse06_ev": 0.07, "unpaired_electrons": 0}], "unpaired_electrons_tried_in_either_method": [0, 2], "starts": {"HSE06": 2, "r²SCAN": 19}, "largest_force_ev_per_angstrom": 0.021, "relaxed_positions_of_atoms_that_moved_over_0.15_angstrom": {"Ga3": [2.66, 4.47, 4.25], "Ga9": [9.89, 5.32, 1.4], "Ga10": [8.77, 2.23, 1.72], "Ga11": [1.0, 2.96, 2.3], "Ga16": [7.56, 4.47, 7.29], "Ga33": [2.91, 10.13, 9.07], "Ga34": [10.93, 6.05, 4.17], "Ga36": [8.85, 7.37, 6.1], "Ga38": [0.69, 8.16, 8.01], "O43": [9.47, 5.92, 5.17], "O44": [6.36, 4.91, 9.72], "O45": [9.77, 7.73, 9.04], "O46": [-0.06, 9.18, 3.54], "O49": [7.15, 8.37, 9.83], "O50": [2.05, 8.63, 6.69], "O55": [1.62, 6.88, 4.63], "O67": [8.51, 10.01, 7.4], "O68": [1.06, 4.51, 3.36], "O72": [7.85, 3.73, 5.52], "O85": [1.47, 6.38, 7.84], "O87": [10.11, 3.52, 1.74], "O89": [10.41, 8.23, 6.5], "O91": [6.67, 5.75, 3.52], "O93": [3.68, 4.69, 8.85], "O95": [7.35, 2.78, 8.34], "O96": [0.36, 5.61, 10.2], "O97": [1.92, 8.63, 9.54], "O100": [7.8, 2.85, 3.18], "O104": [2.0, 2.85, 0.81], "Ge105": [8.31, 4.59, 3.87]}}]}